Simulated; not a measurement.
{"formula": "CsRbGd2Te4", "space_group": "P-6m2", "property": "Mössbauer parameters", "of": {"nucleus": "155Gd"}, "method": {"name": "r²SCAN+rVV10", "program": "dft", "known_error": "In our tests its isomer shifts missed 17 measured ones by 0.02 mm/s on average, of a range of 0.7."}, "notes": ["The parameters are for atoms at rest. Velocities are for the γ ray of 86.5 keV. The coupling is eQVzz, for the ground level's tabulated quadrupole moment Q of +1270 mb (Stone, IAEA, INDC(NDS)-0833, 2021).", "The isomer shift is against a source in SmPd₃, from the density at the nucleus by a straight line that is fitted to the measured shifts of 17 sites. Thirteen of those sites are in closely related silicides, and none is in an oxide. In our tests on three metals, Vzz was 0.4 to 1.6 times the measured one.", "Spin–orbit coupling is left out, which can move the gradients at and beside Gd and Te. In our tests it moved some heavy elements' by next to nothing, and Bi's in Bi₂Se₃ by over half.", "The gradients are those of the magnetic state, whose order, uneven filling of the orbitals or slight distortion can give a site a gradient or an asymmetry that the structure's symmetry forbids.", "The remaining notes are on the crystal's structure and ground state.", "The gap in r²SCAN+rVV10 is typically 20 to 30% too narrow, by our tests.", "With spin–orbit coupling a gap in r²SCAN+rVV10 is usually too narrow, so it needn't be nearer the real one than the gap without.", "r²SCAN+rVV10 can choose the wrong magnetic order, or give one to a crystal that really has none."], "structure": {"cell": {"a": 4.526, "c": 17.317}, "sites": [["Cs", "1a", 0, 0, 0], ["Rb", "1d", "1/3", "2/3", 0.5], ["Gd", "2i", "2/3", "1/3", 0.256], ["Te", "2g", 0, 0, 0.355], ["Te", "2h", "1/3", "2/3", 0.157]], "relaxed_in": "r²SCAN+rVV10", "starting_structure": "a calculated one from the Open Quantum Materials Database"}, "values": {"sites": {"Gd": {"isomer_shift_mm_per_s": 0.54, "quadrupole_coupling_mm_per_s": 0.4, "Vzz_1e21_V_per_m2": 0.91, "asymmetry": 0.13, "Vzz_axis": "along c"}}}, "ground_state": {"method": "r²SCAN+rVV10", "program": "dft", "energy_above_hull_meV_per_atom": 1, "magnetic_order": "antiferromagnetic"}, "notes_on_the_results": {"notes": ["No hyperfine field is given, since in our tests at Eu and Gd its contact part was 3 to 8 times the whole measured field."]}, "run_times": {"this_property": ["r²SCAN+rVV10 single point with electric field gradients (16 atoms, 96 k-points, spin-polarised): 88 s on 16 vCPUs (Intel Xeon)."]}}